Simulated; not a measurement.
{"formula": "HfRhAl5", "space_group": "P4/mmm", "property": "electric field gradients and quadrupole couplings", "method": {"name": "r²SCAN", "program": "dft", "known_error": "In our tests on 74 crystals, 83 quadrupole couplings of various elements lay typically 10% from the measured ones, and within 25% four times in five, though small ones can be far off."}, "notes": ["The gradients are for atoms at rest. Vzz is the tensor's principal value of largest size. A coupling is the size of eQVzz/h, for the isotope's tabulated quadrupole moment Q (Stone, IAEA, INDC(NDS)-0833, 2021). A site's number counts its element's sites in the structure's order.", "Spin–orbit coupling is left out, which can move the gradients at and beside Hf. In our tests it moved some heavy elements' by next to nothing, and Bi's in Bi₂Se₃ by over half."], "caution": "Some of these results are doubtful; see the notes after them.", "values": {"sites": {"Hf": {"Vzz_1e21_V_per_m2": -8.19, "asymmetry": 0.0, "isotope": "177Hf", "quadrupole_coupling_size_MHz": 668, "highest_NQR_line_MHz": 143}, "Rh": {"Vzz_1e21_V_per_m2": 1.06, "asymmetry": 0.0}, "Al1": {"Vzz_1e21_V_per_m2": 1.31, "asymmetry": 0.0, "Vzz_axis": "along c", "isotope": "27Al", "quadrupole_coupling_size_MHz": 4.65, "highest_NQR_line_MHz": 1.4}, "Al2": {"Vzz_1e21_V_per_m2": 4.03, "asymmetry": 0.52, "Vzz_axis": "at right angles to c", "isotope": "27Al", "quadrupole_coupling_size_MHz": 14.3, "highest_NQR_line_MHz": 4.08}}}, "structure": {"cell": {"a": 4.17, "c": 6.704}, "sites": [["Hf", "1a", 0, 0, 0], ["Rh", "1b", 0, 0, 0.5], ["Al", "1c", 0.5, 0.5, 0], ["Al", "4i", 0, 0.5, 0.2961]], "relaxed_in": "r²SCAN", "starting_structure": "a calculated one from the Alexandria database"}, "ground_state": {"method": "r²SCAN", "program": "dft", "energy_above_hull_meV_per_atom": 13, "magnetic_order": "none"}, "notes_on_the_results": {"notes": ["By Löwdin's projections, Al1's p orbital along the axis of Vzz holds 0.71 electrons, and the two across it 0.78 each on average; Al2's p orbital along the axis of Vzz holds 0.57 electrons, and the two across it 0.78 each on average. These counts move charge from anions to cations, so they compare only between sites with like neighbours, and to about 0.03 electron. In our tests such counts followed large changes of a gradient, but not always those of about 10%.", "At Hf and Rh, a coarser mesh of k-points may change the gradient by up to a quarter, or by 0.04 × 10²¹ V/m² where it is small."]}, "run_times": {"this_property": ["r²SCAN single point with electric field gradients (7 atoms, 3,388 k-points): 9 s on 16 vCPUs (AMD EPYC).", "r²SCAN single point with electric field gradients (7 atoms, 1,620 k-points): 16 s on 4 vCPUs (AMD EPYC).", "r²SCAN single point (7 atoms, 720 k-points): 10 s on 4 vCPUs (AMD EPYC).", "Together these used 4.1 vCPU-minutes."]}}